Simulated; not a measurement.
{"formula": "CuAs2O4", "space_group": "P4_2/mbc", "property": "the electronic and static permittivities, Born charges and optical vibrations at Γ", "method": {"name": "the dielectric response, starting from the crystal as relaxed in LDA", "program": "our DFT code", "run_in": "LDA", "as_run": ["Our DFT code calculated the response to a field and the vibrations at Γ by perturbation theory in LDA, for the relaxed crystal, in its magnetic order and averaged over that order's domains."], "by_quantity": ["birefringence: LDA, of the electrons alone, at long wavelengths; in size", "refractive index: LDA, of the electrons alone, at long wavelengths"], "in_general": "Perturbation theory gives the electronic permittivity and, except in most magnets, the Born charges. Where it can't take the ground state's functional, another stands in. Harmonic vibrations give the ions' part. Against measurements, r²SCAN's electronic permittivity was typically 5% off (HSE06's 2%), at worst 31% high or 66% low, and the top frequency 3%. Across 120 crystals, r²SCAN's static permittivity was typically 4% off below 20, and 21% above. Our DFT code gives the electrons' response and force constants. A repeat uses VASP. Our own scripts take slopes where runs give only forces or Berry phases, impose symmetry and sum rules, find the modes, and apply Gonze and Lee's formulas.", "caveats": ["In our tests r²SCAN's ε∞ was 7% above measurement in GaAs, but 29% in Cu₂O, whose band edge has d states."]}, "notes": ["Our DFT code calculated the response to a field and the vibrations at Γ by perturbation theory in LDA, for the relaxed crystal, in its magnetic order and averaged over that order's domains."], "caution": "Some of these results are doubtful; see the notes after them.", "structure": {"cell": {"a": 8.43, "c": 5.506}, "sites": [["Cu", "4d", 0, 0.5, 0.25], ["As", "8h", 0.159, 0.1979, 0], ["O", "8g", 0.1998, 0.6998, 0.25], ["O", "8h", 0.1256, 0.4053, 0]], "relaxed_in": "LDA", "starting_structure": "a measured one from the Crystallography Open Database"}, "values": {"electronic_permittivity": 5.71, "static_permittivity": 10.0, "refractive_index": 2.389, "birefringence": 0.43, "lowest_optical_vibration_at_Γ_in_cm⁻¹": 5, "highest_vibration_at_Γ_without_the_longitudinal_shift_in_cm⁻¹": 767, "highest_vibration_at_Γ_with_the_longitudinal_shift_in_cm⁻¹": 767}, "notes_on_the_results": {"notes": ["Electronic permittivity ε∞, with the ions held: 5.01 in the plane of a and b and 7.12 along c, with a mean of 5.71. Well below the gap and above the vibrations, the mean gives a refractive index of 2.389, and the birefringence is 0.430, with the higher index for a field along c. In LDA, whose gaps are usually too narrow, the least direct gap is only 0.71 eV, so the index and the figures that follow from it may be too large. In our tests r²SCAN's ε∞ was 7% above measurement in GaAs, but 29% in Cu₂O, whose band edge has d states.", "Born charges in e, as means over directions: Cu +1.95 (principal values +1.80, +1.88 and +2.17), As +2.84 (principal values +1.65, +3.17 and +3.70), O1 −2.08 (principal values −3.92, −1.68 and −0.64), O2 −1.73 (principal values −2.79, −1.39 and −1.02).", "Static permittivity, with the ions free and the cell held: 8.25 in the plane of a and b and 13.4 along c, with a mean of 9.97. Of the 4.26 that the ions add to the mean, 1.71 comes from the vibration at 494 cm⁻¹ (kinetic energy 84% O and 13% As), 0.45 from that at 365 cm⁻¹ (83% O and 16% As) and 0.39 from that at 491 cm⁻¹ (78% O and 20% As). The lowest vibration that adds 0.1 or more is at 66 cm⁻¹ (55% As, 24% O and 21% Cu), and adds 0.32. The polar vibrations' mean frequency, weighted by what each adds and taken over inverse squares, is 153 cm⁻¹.", "Optical vibrations at Γ, without the longitudinal shift, run from 5 to 767 cm⁻¹, and number 81. The lowest one's kinetic energy is 69% O, 17% Cu and 14% As, and the highest one's 90% O. With the field that a long polar wave brings, the polar vibrations reach 745 cm⁻¹ at most, so the highest frequency is still the 767 of one that isn't polar.", "The lowest frequency is too near zero to tell whether the crystal would distort, since for such a vibration a real one under 20 cm⁻¹ can't be told from an imaginary one."], "on_the_method": {"caveats": ["In LDA, whose gaps are usually too narrow, the least direct gap is only 0.71 eV, so the index and the figures that follow from it may be too large.", "The lowest frequency is too near zero to tell whether the crystal would distort, since for such a vibration a real one under 20 cm⁻¹ can't be told from an imaginary one."]}}, "run_times": {"this_calculation": ["Our DFT code, LDA DFPT Γ-point phonons, permittivity and Born charges with their ground state (56 atoms, 72 k-points, 288-point k-mesh for the field's response in a reduced basis, spin-polarised): 5.1 h on 32 vCPUs (AMD EPYC)."]}}